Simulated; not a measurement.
{"formula": "VRhPd", "space_group": "I4mm", "property": "magnetic moments under pressure", "method": {"name": "r²SCAN, from cells of slightly less and more volume with the shape and atoms relaxed, at 0 K", "program": "dft", "known_error": "In our tests of r²SCAN on three strongly magnetic metals, the net moment's fall with pressure was within 12% of the measured one in two of them, but three times too small in YFe₂, and in 29 crystals whose d ln m/d ln V was 1 or more, another meta-GGA found no magnetic order in half, and typically differed by a factor of two in the rest."}, "notes": ["The remaining notes are on the crystal's structure and ground state.", "A non-collinear magnetic order, of which none was calculated, may be lower.", "r²SCAN can give a metal moments that are too large, or that the real one lacks, and can choose the wrong order."], "caution": "The crystal's structure or ground state is in some doubt; see the notes after the results.", "values": {"log_moment_slope_with_log_volume": 3.56, "hydrostatic_bulk_modulus_GPa": 199}, "structure": {"cell": {"a": 2.752, "c": 11.119}, "sites": [["V", "2a", 0, 0, 0], ["Rh", "2a", 0, 0, 0.3525], ["Pd", "2a", 0, 0, 0.6661]], "relaxed_in": "r²SCAN", "starting_structure": "a calculated one from the Alexandria database"}, "ground_state": {"method": "r²SCAN", "program": "dft", "energy_above_hull_meV_per_atom": 67, "magnetic_order": "antiferromagnetic"}, "notes_on_the_results": {"notes": ["With 2% less and more volume (steps of 0.02 in ln V), and the shape and atoms relaxed, in the same magnetic order, the pressure changes by +4.19 and −3.76 GPa, which is a bulk modulus of 199 GPa. Each 1% of volume changes a by 0.36% and c by 0.28%.", "The integral of the spin density's size, which is 0.36 μB per atom, changes by −7.36% when squeezed and by +6.87% when stretched, so d ln m/d ln V is 3.56.", "The remaining notes are on the crystal's structure and ground state.", "In its magnetic order, a distortion strains the crystal by up to 0.2% and shifts atoms by up to 0.02 Å, which is averaged out in the structure that is given."]}, "run_times": {"this_property": ["r²SCAN relaxation in a fixed cell, 8 runs (12 atoms, 540 k-points, spin-polarised): from 56 s (3 steps) to 2.1 min (4 steps) on 16 vCPUs (Intel Xeon), summing to 11 min."]}}